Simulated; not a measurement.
{"formula": "GaPoBr", "space_group": "P2_1/c", "property": "point defect", "of": {"defect": "interstitial Br"}, "method": {"name": "r²SCAN+rVV10 supercell at one k-point, searched from several starting structures in PBEsol, corrected for its size, and set against HSE06's band edges", "program": "VASP 6.6.1, with our DFT code for the band edges and the permittivity, and pydefect 0.10.1 for the correction", "known_error": "This sort of defect wasn't checked systematically, but donors' levels deeper than 0.1 eV were 0.4 eV from measured ones on average, and anion vacancies' 0.6 eV, and localised holes were up to 0.8 eV too deep; formation energies were 0.5 eV off for Schottky and Frenkel pairs, nearly all in halides, and a like calculation of neutral oxygen vacancies was 0.8 eV off."}, "notes": ["Charges from +1 to −1 were calculated, in a supercell of 48 atoms whose images lie 11.0 Å apart. There, at one mean-value k-point, away from Γ, VASP relaxed nine defect structures with PBEsol, and then, with r²SCAN+rVV10, the best at each charge that the defect held. A relaxation stops, often at its first step in the second functional, once it is predicted to gain under 4 meV more in the first or 8 meV in the second, and that gain is counted. One that runs out of steps may have up to 50 meV left. The size correction (after Kumagai and Oba) uses a static permittivity of 6.0 to 12.3 by axis.", "Br₂ is taken as no richer than at 1000 K and 1 bar, and all else is at 0 K.", "The remaining notes are on the crystal's structure and ground state.", "Nearly all the compounds of Po from which the hull is built are copies of like elements' compounds, so a missing competing phase is likelier than usual.", "Without spin–orbit coupling, the gap in r²SCAN+rVV10 of a compound of Pb, Bi or Po can be far wider than the real one, as it is in PbTe and Bi₂Te₃.", "With spin–orbit coupling a gap in r²SCAN+rVV10 is usually too narrow, so it needn't be nearer the real one than the gap without."], "caution": "Some of these results are doubtful; see the notes after them.", "values": {"host_band_gap_eV": 2.19, "stable_charges": [1, 0, -1], "transition_levels": [{"charges": "+1/0", "above_valence_band_eV": 0.97, "below_conduction_band_eV": 1.23}, {"charges": "0/-1", "above_valence_band_eV": 0.99, "below_conduction_band_eV": 1.2, "kind": "hole localised at the defect"}], "formation_energy_with_fermi_level_at_valence_band_top_eV": {"+1": 0.7, "0": 1.67, "-1": 2.66}, "formation_energy_with_fermi_level_in_mid_gap_eV": 1.56, "growth_for_these_energies": {"favours_the_defect": "most", "chemical_potentials_from_elements_at_0_K_eV": {"Br": -1.08}, "in_equilibrium_with": ["Br₂ gas at 1000 K and 1 bar"]}, "opposite_growth": {"chemical_potentials_from_elements_at_0_K_eV": {"Br": -1.1}, "in_equilibrium_with": ["solid Ga₃Po₃Br (structure by analogy)"], "adds_to_formation_energy_eV": 0.02}, "unpaired_electrons": {"+1": 0, "0": 1, "-1": 0}, "capture_of_a_carrier": {"charge_before": 0, "captures": "electron", "zero_phonon_line_eV": 1.21, "relaxation_energy_eV": 0.5, "mean_phonon_energy_meV": 14, "huang_rhys_factor": null, "classical_barrier_to_nonradiative_capture_eV": 0.25, "emission_peak_if_radiative_eV": 0.71, "emission_width_at_300_K_eV": 0.38}}, "structure": {"cell": {"a": 7.424, "b": 7.317, "c": 8.154, "beta": 117.71}, "sites": [["Ga", "4e", 0.0341, 0.1999, 0.3983], ["Po", "4e", 0.2063, 0.6379, 0.9322], ["Br", "4e", 0.3195, 0.1153, 0.0833]], "relaxed_in": "r²SCAN+rVV10", "starting_structure": "a guess, made by putting other elements into another crystal's structure, with its cell estimated from like compounds, by learned potentials and a fit to DFT's volumes"}, "ground_state": {"method": "r²SCAN+rVV10", "program": "our DFT code", "energy_above_hull_meV_per_atom": 20, "magnetic_order": "none"}, "notes_on_the_results": {"notes": ["Aligned by the mean electrostatic potential, HSE06's valence-band top lies 0.22 eV below r²SCAN+rVV10's, and its conduction-band bottom 0.18 eV above r²SCAN+rVV10's, whose gap is 1.79 eV with the supercell's settings. These values leave out spin–orbit coupling, which narrows the ground state's gap by 0.56 eV. Unless it is said below, a deep level stays put while those edges move, so its depth changes by that edge's shift.", "At the level (0/−1) the hole is localised on a single Po (one with 3 Ga neighbours). Its energy is taken from the orbital that it empties, in the distorted cell with that orbital filled, since r²SCAN would spread it out, and moves with the valence-band top from r²SCAN to HSE06.", "At a charge of −1, it has 2 Ga at 2.64 to 3.06 Å, and 2 Br atoms have moved 0.8 to 1.1 Å away from it. At a charge of +1, it has 1 Ga at 2.47 Å and 1 Po at 2.70 Å, and one Po atom has moved 1.0 Å away from it. At a charge of 0 the defect has the localised hole. 63% of its orbital is on one Po, with 10% on one Br nearby. The Po's 3 bonds to Ga, of 2.72 to 2.83 Å, change by between −0.03 and +1.11 Å. The Po moves 0.39 Å relative to those neighbours.", "From its element at 0 K, whatever else that would form, it costs 1.08 eV less.", "At a charge of 0 the defect can capture an electron from the conduction-band bottom, which frees 1.21 eV. The atoms then move, by 24.0 amu^½ Å in mass-weighted distance, and give 0.50 eV to phonons, so the emission peaks at 0.71 eV. Of that relaxation, 0.13 eV is the correction for the cell's size, mostly for the ions' polarisation beyond it. The motion and its forces are only those within the cell. By the forces that set off that motion, the phonons' mean energy is 14 meV, and so the Huang–Rhys factor is 36. That makes the band 0.20 eV wide at half its height in the cold, and 0.38 eV at 300 K. The two states' parabolas cross 0.25 eV up, which is the classical barrier to capture without light. Any error in HSE06's gap passes into these energies. Stiff modes rule the phonons' mean energy, and far softer ones the atoms' motion, so that Huang–Rhys factor can't be trusted. In our tests in GaN, this method's emission peaks were 0.15 to 0.9 eV too low.", "At a charge of +1 at least one starting structure didn't settle, or rearranged the whole cell, and is left out.", "The charge 0 is stable by only 0.01 eV, which is within this method's error, so it may not be stable at all. Only its likeliest places were calculated, so a lower one may have been missed. Only the nearest neighbours are listed, so longer bonds may be left out.", "The remaining notes are on the crystal's structure and ground state.", "The crystal lies 20 meV per atom above another structure of this formula, one built by analogy with a form of GaTeCl, in space group Pnnm."]}, "run_times": {"this_property": ["Our DFT code, r²SCAN single point (12 atoms, 30 k-points): 18 s on 4 vCPUs (Intel Xeon).", "Our DFT code, r²SCAN single point (12 atoms, 5×5×5 k-mesh): 14 s on 16 vCPUs (Intel Xeon).", "Our DFT code, r²SCAN single point with band energies (12 atoms, 30 k-points, bands at 85 k-points): 25 s on 16 vCPUs (Intel Xeon).", "Our DFT code, r²SCAN single point with band energies, 3 runs (12 atoms): from 23 s (30 k-points, bands at 10 k-points) to 44 s (48 k-points, bands at 4 k-points) on 4 vCPUs (Intel Xeon), summing to 1.7 min.", "Our DFT code, HSE06 single point with band energies (12 atoms, 30 k-points, bands at 2 k-points): 3.3 min on 16 vCPUs (Intel Xeon).", "Our DFT code, r²SCAN DFPT Γ-point phonons, permittivity and Born charges with their ground state (12 atoms, 36 k-points, 360-point k-mesh for the field's response in a reduced basis): 26 min on 16 vCPUs (Intel Xeon).", "pydefect, finite-size charge corrections, 17 runs: 2 to 3 s each on 4 vCPUs, summing to 41 s.", "Its runs, timed or not, include those on the perfect crystal, and any on an element, but not those behind its hull of competing phases."]}}